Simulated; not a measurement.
{"material": "amorphous SiO₂/largely crystalline HfO₂ with an oxide layer of 75% Ho and 25% Ba", "family": "dipole layers between amorphous silica and largely crystalline hafnia", "design": {"dopant": "Ba", "codopant": "Ho", "share": 75}, "added_cations_1e14_per_cm2": {"Ba": 1.81, "Ho": 5.44}, "method": "Learned potentials made this structure. NEP89 quenched the two films, and PET-MAD relaxed them, and then, with every mass set to 25 u, melted the middle of the stack at 5000 K, held it at 3200 K for 4.5 ps, cooled it to 1400 K in 9 ps and then to 100 K, and relaxed it. r²SCAN in our DFT code at 500 eV (PAW, Γ point, dipole correction) then relaxed it for up to 12 steps, towards 0.12 eV/Å. Atoms tagged 0 stayed where the potentials put them, and those tagged 2 moved as one body. The undoped stacks' and crystalline oxides' values were calculated beforehand in our DFT code, with the same PAW files. A threshold shift is the vacuum step of a blank, which is the same stack with a layer of HfO₂, less this stack's. The learned potential is poor for open 4f shells, so it melted Y in place of Ho, and only the DFT relaxation tells the two apart. There Ho is trivalent, with its 4f electrons held in the core, so their levels are left out of the gap.", "check_against_measurements": "This method missed its check: for six elements, differences between mean shifts were 0.32 V off, where 0.25 was allowed and predicting no change gives 0.44. That supports a large change's direction, and not its size. The other quantities are unchecked. No measured shift was compared for Ba. No measured shift was compared for Ho.", "limits": "There is no silicon channel, gate metal or fixed charge, and the layer was put at the interface by hand. The potentials have no explicit long-range electrostatics. PET-MAD's energies favour large dipoles more than r²SCAN's do, so it probably exaggerates differences between layers. The slab's free faces can set its gap. The melt's height is fixed by an assumed volume for each oxide, which the added thickness mostly repeats.", "note": "This is one small glass. Its step scatters from glass to glass by 0.6 to 1.2 V, depending on the layer, so only the mean of many is a prediction. A state's shares are as our DFT code divides it among the atoms, and another division would give other shares.", "caution": "Some of these results are doubtful; see the notes after them.", "zero_of_the_shifts": "The blank only adds HfO₂ to HfO₂, which should shift nothing, yet its vacuum step lies 0.26 ± 0.05 V from that of the stack with no layer, for an unknown cause. So the zero of these shifts is unsure by about that much, and those from the blank were mostly more negative than the measured ones.", "threshold_shift_of_all_cells_V": {"mean": -0.553, "standard_error": 0.078, "cells": 128, "mean_from_the_stack_with_no_layer": -0.289}, "r2SCAN": {"vacuum_step_hafnia_less_silica_eV": -1.765, "slab_gap_eV": 3.716, "highest_filled_state_shares": {"O": 0.92, "Si": 0.01, "Hf": 0.01, "Ho": 0.04, "Ba": 0.02}, "lowest_empty_state_shares": {"O": 0.39, "Si": 0.0, "Hf": 0.61, "Ho": 0.0, "Ba": 0.0}, "threshold_shift_V": 0.245, "largest_force_left_eV_per_angstrom": 0.062, "dopants": {"Ba": {"effective_coordination_number": 6.14, "oxygen_bond_angstrom": 2.788, "share_of_its_oxygens_on_Si": 0.57, "share_of_its_oxygens_on_Hf": 0.43}, "Ho": {"effective_coordination_number": 5.4, "oxygen_bond_angstrom": 2.252, "share_of_its_oxygens_on_Si": 0.35, "share_of_its_oxygens_on_Hf": 0.45}}, "Si_O_Si_bridges": 41, "oxygens_on_one_Si": 14, "O_O_bonds": 0}, "structure_from_the_learned_potentials": {"cell_angstrom": [10.5, 10.5, 30.0], "elements": "O Si O Si O O O Si O O Si Si O O Si Si O Si O Si O O O O O O Si O O Si Si O Si O O O O O O O O O Si O Si Si Si Si O O O O O O O O Si Si O O O O Si Si O O Si O O O O Si O O Hf O Hf O O O O O O O Hf Hf O Hf O O O O O O O O O O O Hf O Hf O O O Hf Hf O Hf O Hf O O O O Hf O O O O O Hf Hf Hf O Hf O Hf O O O O O Hf Hf O Hf Hf Hf O Hf O Hf O O O Ho Ho Ho O Ho Ho O O Ho O O O O O O Ba Ba", "tags": "1001101011100111000101100011100111001000000110010111100010001011001111101211211111111112221221112222222121112221222121212221111122212112222111221111111111111111111", "positions_angstrom": [[8.553, 1.091, 14.58], [8.084, 5.656, 6.926], [2.458, 1.23, 8.122], [0.794, 1.229, 12.312], [4.045, 6.156, 10.271], [4.621, 7.228, 5.831], [2.52, 3.117, 10.149], [8.967, 0.831, 7.51], [3.635, 7.313, 12.75], [5.818, 8.176, 10.948], [2.904, 3.281, 11.697], [7.81, 8.662, 7.127], [7.625, 8.585, 8.76], [8.536, 7.43, 10.75], [3.119, 6.364, 11.589], [6.533, 9.136, 9.899], [8.011, 5.58, 8.554], [2.859, 3.557, 6.093], [8.404, 7.239, 6.599], [8.552, 8.852, 11.547], [5.014, 1.647, 7.568], [8.158, 8.573, 13.057], [8.513, 3.621, 13.366], [6.356, 9.006, 6.495], [0.539, 3.223, 8.29], [4.599, 8.04, 8.294], [5.923, 2.623, 11.567], [8.796, 5.03, 11.105], [4.601, 3.784, 16.937], [5.016, 5.669, 6.245], [3.93, 6.607, 8.72], [7.615, 9.967, 10.826], [1.226, 7.386, 9.536], [2.822, 4.844, 12.159], [9.648, 1.973, 6.561], [4.716, 5.544, 7.822], [1.123, 0.812, 10.749], [10.43, 6.488, 9.278], [6.643, 5.344, 6.161], [5.637, 10.237, 9.084], [2.336, 6.854, 8.478], [2.965, 3.714, 7.704], [6.07, 1.26, 8.715], [6.932, 1.739, 12.498], [3.561, 2.532, 16.944], [10.417, 3.417, 6.771], [4.815, 8.59, 6.765], [1.457, 9.003, 19.294], [9.85, 0.458, 8.804], [10.043, 9.479, 11.328], [9.725, 1.666, 12.316], [1.704, 2.61, 12.584], [1.71, 7.092, 11.092], [3.967, 4.629, 5.498], [7.546, 1.38, 8.068], [0.984, 8.976, 9.37], [8.4, 1.945, 13.246], [3.644, 0.997, 6.98], [3.87, 9.921, 6.55], [9.304, 4.615, 6.541], [4.344, 2.603, 12.029], [1.226, 3.705, 5.789], [8.913, 6.129, 9.866], [7.783, 4.753, 12.392], [8.76, 9.914, 6.722], [3.258, 1.998, 5.733], [0.184, 10.226, 9.988], [5.966, 9.471, 14.429], [5.968, 2.198, 10.017], [8.297, 7.259, 16.1], [1.244, 0.196, 13.426], [2.073, 2.758, 8.656], [7.281, 5.891, 13.423], [3.247, 9.136, 22.68], [5.167, 3.871, 18.938], [8.461, 7.793, 20.883], [1.494, 8.022, 22.966], [4.984, 2.556, 20.802], [1.444, 7.907, 20.57], [10.162, 2.661, 18.721], [0.311, 10.189, 19.446], [1.319, 5.314, 20.387], [1.577, 8.596, 17.724], [1.659, 5.559, 17.119], [3.432, 1.231, 20.317], [3.27, 6.116, 20.374], [3.685, 7.135, 18.705], [10.245, 0.109, 24.069], [8.494, 4.207, 24.495], [4.993, 4.206, 24.502], [10.375, 8.919, 15.189], [8.496, 1.401, 24.444], [1.497, 9.461, 24.493], [4.932, 7.737, 20.892], [2.878, 9.853, 19.643], [3.833, 1.434, 15.802], [10.244, 9.137, 22.68], [8.494, 9.459, 24.495], [4.994, 6.649, 24.445], [3.246, 5.356, 24.071], [10.242, 1.359, 22.484], [3.247, 0.106, 24.072], [1.492, 6.65, 24.438], [1.308, 6.641, 14.837], [1.491, 1.402, 24.441], [10.153, 1.427, 20.318], [10.077, 6.405, 20.303], [6.696, 8.099, 18.959], [6.745, 0.107, 24.071], [3.247, 3.887, 22.68], [8.493, 2.771, 22.969], [8.627, 9.983, 17.275], [6.741, 3.888, 22.681], [3.246, 1.36, 22.489], [4.995, 9.458, 24.498], [8.443, 4.003, 18.506], [6.739, 6.61, 22.489], [1.959, 2.879, 16.93], [6.742, 9.138, 22.679], [1.587, 2.112, 20.682], [10.244, 6.609, 22.485], [8.493, 8.022, 22.969], [6.743, 5.356, 24.073], [1.307, 4.217, 18.497], [6.631, 5.25, 18.396], [8.488, 9.078, 18.967], [5.1, 6.678, 15.344], [4.765, 8.84, 19.145], [1.498, 4.208, 24.495], [3.246, 6.61, 22.487], [4.998, 1.4, 24.447], [8.521, 2.572, 20.893], [8.496, 6.648, 24.439], [4.456, 10.062, 15.494], [6.754, 6.493, 20.322], [10.246, 3.885, 22.68], [4.995, 8.02, 22.97], [1.496, 2.771, 22.967], [10.246, 5.356, 24.068], [5.145, 5.23, 20.528], [6.808, 1.41, 20.417], [6.828, 2.603, 18.814], [4.994, 2.77, 22.972], [6.743, 1.362, 22.487], [6.427, 4.149, 11.714], [10.056, 5.271, 18.52], [10.44, 7.199, 16.644], [8.192, 9.37, 15.133], [3.238, 7.057, 16.376], [8.487, 4.174, 16.596], [1.375, 8.48, 13.648], [5.834, 7.645, 13.128], [3.842, 1.92, 18.471], [8.366, 0.163, 20.185], [6.951, 5.668, 15.889], [3.215, 4.391, 19.219], [2.942, 8.955, 15.081], [8.364, 5.262, 20.348], [5.29, 0.071, 20.132], [9.924, 7.745, 18.795], [4.742, 9.243, 17.204], [0.707, 4.276, 14.641], [0.468, 0.505, 16.457]]}, "structure_after_r2SCAN": {"cell_angstrom": [10.5, 10.5, 30.0], "elements": "O Si O Si O O O Si O O Si Si O O Si Si O Si O Si O O O O O O Si O O Si Si O Si O O O O O O O O O Si O Si Si Si Si O O O O O O O O Si Si O O O O Si Si O O Si O O O O Si O O Hf O Hf O O O O O O O Hf Hf O Hf O O O O O O O O O O O Hf O Hf O O O Hf Hf O Hf O Hf O O O O Hf O O O O O Hf Hf Hf O Hf O Hf O O O O O Hf Hf O Hf Hf Hf O Hf O Hf O O O Ho Ho Ho O Ho Ho O O Ho O O O O O O Ba Ba", "tags": "1001101011100111000101100011100111001000000110010111100010001011001111101211211111111112221221112222222121112221222121212221111122212112222111221111111111111111111", "positions_angstrom": [[8.677, 1.22, 14.397], [8.084, 5.656, 6.926], [2.458, 1.23, 8.122], [0.758, 1.399, 12.171], [4.056, 6.166, 10.264], [4.621, 7.228, 5.831], [2.551, 3.19, 10.119], [8.967, 0.831, 7.51], [3.692, 7.424, 12.676], [5.844, 8.177, 10.891], [2.918, 3.382, 11.663], [7.81, 8.662, 7.127], [7.625, 8.585, 8.76], [8.596, 7.476, 10.706], [3.149, 6.436, 11.579], [6.556, 9.158, 9.883], [8.011, 5.58, 8.554], [2.859, 3.557, 6.093], [8.404, 7.239, 6.599], [8.598, 8.884, 11.507], [5.014, 1.647, 7.568], [8.184, 8.583, 12.994], [8.502, 3.713, 13.263], [6.356, 9.006, 6.495], [0.539, 3.223, 8.29], [4.599, 8.04, 8.294], [5.904, 2.707, 11.51], [8.801, 5.065, 11.058], [4.803, 4.138, 16.489], [5.016, 5.669, 6.245], [3.93, 6.607, 8.72], [7.652, 9.993, 10.791], [1.225, 7.386, 9.524], [2.85, 4.929, 12.17], [9.648, 1.973, 6.561], [4.716, 5.544, 7.822], [1.162, 0.874, 10.661], [10.43, 6.488, 9.278], [6.643, 5.344, 6.161], [5.637, 10.237, 9.084], [2.336, 6.854, 8.478], [2.965, 3.714, 7.704], [6.07, 1.26, 8.715], [6.928, 1.83, 12.42], [3.742, 2.899, 16.466], [10.417, 3.417, 6.771], [4.815, 8.59, 6.765], [1.636, 9.337, 18.833], [9.85, 0.458, 8.804], [10.098, 9.532, 11.34], [9.69, 1.81, 12.066], [1.648, 2.768, 12.479], [1.718, 7.133, 11.085], [3.967, 4.629, 5.498], [7.546, 1.38, 8.068], [0.984, 8.976, 9.37], [8.421, 2.063, 13.083], [3.644, 0.997, 6.98], [3.87, 9.921, 6.55], [9.304, 4.615, 6.541], [4.336, 2.672, 12.01], [1.226, 3.705, 5.789], [8.916, 6.155, 9.836], [7.755, 4.832, 12.31], [8.76, 9.914, 6.722], [3.258, 1.998, 5.733], [0.214, 10.251, 9.963], [6.038, 9.743, 14.088], [5.933, 2.238, 9.979], [8.363, 7.533, 15.923], [1.2, 0.423, 13.328], [2.073, 2.758, 8.656], [7.288, 5.995, 13.312], [3.43, 9.497, 22.193], [5.333, 4.197, 18.502], [8.634, 8.131, 20.424], [1.677, 8.382, 22.478], [5.166, 2.902, 20.323], [1.657, 8.256, 20.117], [10.344, 2.965, 18.245], [0.478, 10.504, 19.009], [1.51, 5.661, 19.956], [1.742, 8.895, 17.275], [1.822, 5.902, 16.763], [3.61, 1.57, 19.827], [3.453, 6.481, 19.9], [3.877, 7.49, 18.225], [10.428, 0.47, 23.581], [8.676, 4.567, 24.007], [5.175, 4.566, 24.015], [10.392, 9.115, 14.879], [8.679, 1.761, 23.956], [1.68, 9.821, 24.005], [5.1, 8.088, 20.415], [3.045, 10.207, 19.165], [4.005, 1.832, 15.298], [10.427, 9.497, 22.192], [8.676, 9.819, 24.007], [5.177, 7.01, 23.958], [3.429, 5.717, 23.583], [10.424, 1.72, 21.997], [3.43, 0.466, 23.584], [1.674, 7.011, 23.95], [1.352, 6.908, 14.502], [1.673, 1.762, 23.954], [10.334, 1.751, 19.843], [10.257, 6.728, 19.858], [6.868, 8.452, 18.51], [6.928, 0.468, 23.584], [3.43, 4.247, 22.192], [8.676, 3.131, 22.481], [8.77, 10.352, 16.941], [6.924, 4.248, 22.194], [3.429, 1.72, 22.001], [5.178, 9.818, 24.011], [8.64, 4.295, 18.121], [6.922, 6.971, 22.002], [2.142, 3.241, 16.487], [6.925, 9.499, 22.191], [1.765, 2.469, 20.187], [10.427, 6.969, 21.997], [8.676, 8.382, 22.481], [6.926, 5.716, 23.585], [1.492, 4.528, 18.09], [6.816, 5.57, 17.985], [8.678, 9.399, 18.587], [5.24, 7.019, 15.119], [4.952, 9.197, 18.658], [1.68, 4.569, 24.007], [3.429, 6.97, 22.0], [5.181, 1.761, 23.96], [8.704, 2.934, 20.387], [8.679, 7.008, 23.951], [4.5, 10.418, 15.026], [6.915, 6.827, 19.845], [10.428, 4.245, 22.192], [5.177, 8.38, 22.482], [1.679, 3.131, 22.48], [10.428, 5.717, 23.58], [5.318, 5.575, 20.082], [6.985, 1.735, 19.936], [6.995, 2.924, 18.342], [5.176, 3.13, 22.484], [6.926, 1.722, 22.0], [6.397, 4.237, 11.633], [10.234, 5.583, 18.123], [10.539, 7.454, 16.293], [8.209, 9.568, 14.948], [3.303, 7.406, 15.977], [8.709, 4.509, 16.214], [1.366, 8.7, 13.337], [5.873, 7.785, 13.053], [4.026, 2.275, 17.993], [8.548, 0.496, 19.787], [7.04, 5.928, 15.666], [3.398, 4.736, 18.782], [2.999, 9.258, 14.681], [8.533, 5.608, 19.919], [5.458, 0.421, 19.66], [10.134, 8.086, 18.388], [4.869, 9.714, 16.764], [0.682, 4.55, 14.394], [0.584, 0.773, 15.988]]}, "notes_on_the_results": {"known_limit": "Where our DFT code holds a lanthanide's 4f shell in the core, it uses pslibrary's PAW files with an added f projector. That projector was set by agreement with VASP, so a repeat in VASP isn't wholly independent. "}, "run_times": ["melt and quench of 2 cells with the learned potential PET-MAD, 64 runs (163 atoms): 2,783 to 5,676 s each on 4 vCPUs (AMD EPYC, Intel Xeon).", "r²SCAN relaxation in our DFT code, 128 runs (163 atoms): 131 to 1,271 s each on 16 vCPUs (AMD EPYC, Intel Xeon).", "HSE06 single point in our DFT code, 4 runs (163 atoms): 660 to 1,453 s each on 16 vCPUs (Intel Xeon)."]}